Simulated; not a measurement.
{"film": "amorphous In–Ga–Zn oxide (In:Ga:Zn = 2:1:1)", "defect": "one added H", "series": "Added H atoms in amorphous In–Ga–Zn oxide (In:Ga:Zn = 2:1:1), from site to site", "method": "Plane-wave PAW DFT in our DFT code, at the one k-point (¼, ¼, ¼) and at the film's own fixed lattice. r²SCAN found the structures, with the middle of a smooth cutoff at 330 eV in the searches and then at 540 eV. HSE06, DD-PBE0 and HISS are single points at those structures, at 510 eV. DD-PBE0 has 1/ε∞ = 0.267 of exact exchange, by the film's calculated ε∞, and HISS is a double range-separated hybrid. An even number of electrons was relaxed without spin, and then tested for a lower magnetic state in r²SCAN, but in the hybrids only at saddles with a narrow gap. \"HSE06, relaxed\" is no single point, but has each structure converged again in HSE06. At each charge DFT relaxed starting structures about the site, and for a full shell that stayed there a learned potential proposed more. The lowest form at the site was taken, which needn't be the lowest in the cell. Where hops were searched, it then settled, step by step, into any lower minimum that it reaches with its electrons kept, either over less than 0.2 eV or, if that minimum is no hop away, by a way no higher than its lowest hop. Values are for the settled form unless they say otherwise. H was searched throughout one sphere, of radius 3.5 Å about an O, so its forms lie at different places. At +1 it's a hydroxyl. At −1 it was searched as H⁻ on metal, and separately as a hydroxyl beside two electrons that metals trap within 4.2 Å of the H, and a level takes the lower of those in each method unless it says otherwise. That second search mostly began by drawing two metals together as the O between them made way. It had no learned potential, hops or settling, so how fast its form arises is unknown, and charge 0 wasn't started from it. A hop moves an O or H by over 1.5 Å to another site, or changes what an H is bonded to. It keeps any trapped electrons at every minimum and saddle on its way, and in r²SCAN has a barrier back of at least 0.15 eV. Its barrier is r²SCAN's highest saddle over the start, with no zero-point energy or correction for images. Where it has several, those within 0.1 eV of that one were tested too, and some lower ones, as where its prefactor is large. Its rate adds the waiting time over any of them that lengthens the wait by a quarter or more in some method. An untested one may still be the slowest. A rate is along that one way, and counts no time in any minimum but the start. A hop's end may fall further. A single hop may be undone, so these aren't the activation energies of diffusion. Climbing-image nudged elastic bands (NEBs) ran towards the likeliest neighbouring minima. A saddle was sought at each hump, and any that converged was relaxed down both sides, until saddles, or NEBs with no hump, joined the two ends, or a few rounds had run. The lowest hops found are given, with each sort of end in turn. Rates are from harmonic transition-state theory with quantum modes and no thermal expansion, times Skodje and Truhlar's tunnelling factor for a parabolic barrier. A prefactor is one saddle's rate divided by exp(−barrier/kT), so it includes the zero-point energy, which the barrier leaves out. Every method's rate has r²SCAN's prefactor, in which any other mode within 15 cm⁻¹ of zero counts as 15. The modes are the whole cell's, at the lower cutoff. Structures and charges are r²SCAN's. In, Ga and Zn count as bonded to O within 2.65, 2.35 and 2.5 Å, and to H within 2.45, 2.2 and 2.25. A bond to O is broken or made if it passes that by 0.15 Å on both sides. Coordinates are in Å from the O, the vacant site, the H or the middle of two H.", "film's_making": "The film is modelled by 8 cubic, periodic and stoichiometric cells of 171 atoms, with no surface and no hydrogen of their own. A learned potential cooled each from a melt, at 10 K/ps from 1,900 to 700 K, at no pressure. r²SCAN relaxed the cells to zero pressure, though a cube keeps a shear stress of about 1 GPa, and aged them: it put a vacancy (neutral, and +2) or a proton at each O, or a hydride beside each metal atom, relaxed, undid that and relaxed again, and kept any form that was over 0.04 eV lower with no O–O or metal–metal bond. A wider search can still find lower ones. A sputtered or ALD film isn't made so, and its structure may differ.", "known_errors": "At 34 sites r²SCAN's search was repeated with twice the effort and another seed. Of their 50 lowest barriers, 37 stayed within 0.05 eV. The rest moved by a median of 24%, and three several-fold, mostly as the defect began in another form. At the full cutoff and with opposite finite differences, 12 hops' r²SCAN prefactors moved by 0.08 of a decade (root mean square; 20%), but the harmonic approximation itself wasn't tested. Converged again in cells eight times as large, in r²SCAN at the lower cutoff, 61 barriers moved by 0.10 eV (root mean square; 12% of their mean), and most where the defect rearranges the film widely. Nine more had saddles whose filled level lay over r²SCAN's conduction edge or within 0.3 eV of it, and at least four of those ionised. Even with their electrons kept at the defect, the nine fell by 25% on average (17% in HSE06 at those structures), and two by over 75%. At the same structures, 31 r²SCAN barriers differed in VASP by 0.05 eV (root mean square; 6%). Against the RPA at the same structures, 36 barriers of defects with H were on average 12% lower in r²SCAN, and 7 to 8% in HSE06 and DD-PBE0, while HISS's scattered by 12%. For 24 of bare vacancies, the root mean square difference was 5% in HSE06 and DD-PBE0, 10% in r²SCAN and 14% in HISS. ", "lab_check": "We found no measurement of single hops in a film, or of H⁻'s, so only H⁺'s long-range diffusion was tested. For H⁺ in crystalline In₂O₃, HSE06's diffusivity at 450 °C was 6 times the measured one, within our bar of 30 times, but its activation energy was 44% (0.21 eV) too high, which misses our bar of 25%. In amorphous InGaZnO₄, HSE06's diffusivity (a geometric mean of eight cells) was off from four measured ones by a factor of 12 (from the logarithms' root mean square), within the bar of 30, being about 12 times too low at 100 °C and 19 times too high at 400. Its activation energy was 54% (0.44 eV) over the slope through those four, which misses the bar of 25%, and the other methods' were 46 to 68% over. The search was widened after the first comparison, in which HSE06 had a factor of 14 and 61%. The four are from one study, by way of a later paper's figure, of films rich in H whose ratio we took to be 1:1:1, and don't lie on one line: deuterium's slope up to 200 °C is 0.89 eV, and H's from 300 °C is 1.29. In crystalline ZnO, where we set no bar as measured slopes disagree, HSE06's diffusivity at 300 °C was about 85 times two measured ones, which traps may lower. Models of films' anneals and transistors' drift that were built on like calculations have missed their tests against measurements.", "cell": {"atoms": "In36 Ga18 Zn18 O99", "side_Å": 13.11, "film's_density_g/cm³": 6.1}, "site": "cell 7, site 149, an O that was chosen at random, apart from its cell's others", "charges": [{"charge": "+1", "start": {"hydrogen_is": "a hydroxyl", "hydrogen": [{"nearest_O_Å": 0.983, "next_O_Å": 2.06, "between_those_O_Å": 3.04, "nearest_O's_metals": "Zn at 2.00 Å (4 O), In at 2.26 Å (5 O), In at 2.40 Å (5 O)", "Bader_charge_e": 0.61}]}, "search": "18 relaxations at neighbouring places, 26 NEBs and 26 saddles, after pooling with another search in this cell", "hops": [{"hop": "the proton moves to another O", "saddles_on_the_way": 1, "H_moves_Å": [1.0], "film's_change": {"furthest_move": "In by 0.17 Å"}, "saddle": {"its_unstable_mode_moves_most": "H", "hydrogen": [{"nearest_O_Å": 1.245, "next_O_Å": 1.27, "between_those_O_Å": 2.51, "nearest_O's_metals": "Zn at 2.00 Å (4 O), In at 2.12 Å (5 O), In at 2.30 Å (6 O)", "Bader_charge_e": 0.61}], "atoms_within_3.5_Å_of_the_moving_H_xyz": "H 0.00 0.00 0.00; O 0.00 -1.09 0.60; O 0.12 1.12 -0.58; O -1.82 0.51 1.60; O 0.74 -1.70 -1.88; O 2.18 0.55 1.53; In 2.04 -1.49 1.01; Zn -1.04 -1.16 2.31; In 2.25 1.64 -0.35; Zn -0.32 1.31 -2.52; In -2.95 -0.40 0.14; In -0.32 -3.00 -0.64; In 0.72 1.43 2.75; In -0.95 3.09 0.03; O -2.37 -2.36 -0.41; O 0.75 3.11 1.36", "imaginary_wavenumber_cm⁻¹": 1186}, "end": {"hydrogen_is": "a hydroxyl", "hydrogen": [{"nearest_O_Å": 0.987, "next_O_Å": 2.0, "between_those_O_Å": 2.98, "nearest_O's_metals": "Zn at 2.05 Å (4 O), In at 2.14 Å (5 O), In at 2.31 Å (6 O)", "Bader_charge_e": 0.61}]}, "end_over_the_start_eV": {"r²SCAN": 0.07, "HSE06": 0.05, "DD-PBE0": 0.05, "HISS": 0.03, "HSE06, relaxed": 0.05}, "barrier_eV": {"r²SCAN": 0.35, "HSE06": 0.38, "DD-PBE0": 0.4, "HSE06, relaxed": 0.39}, "barrier's_range_across_methods": {"eV": 0.12, "percent_of_their_mean": 31}, "zero-point_change_eV": -0.14, "rates": {"100 °C": {"prefactor_THz": 600.0, "log10_of_the_rate_per_second": {"r²SCAN": 10.0, "HSE06": 9.6, "DD-PBE0": 9.4, "HISS": 8.4, "HSE06, relaxed": 9.5}, "range_in_decades": 1.7, "H's_rate_over_D's": 5.7}, "250 °C": {"prefactor_THz": 130.0, "log10_of_the_rate_per_second": {"r²SCAN": 10.7, "HSE06": 10.4, "DD-PBE0": 10.3, "HISS": 9.5, "HSE06, relaxed": 10.4}, "range_in_decades": 1.2, "H's_rate_over_D's": 3.4}, "400 °C": {"prefactor_THz": 62.0, "log10_of_the_rate_per_second": {"r²SCAN": 11.2, "HSE06": 10.9, "DD-PBE0": 10.8, "HISS": 10.2, "HSE06, relaxed": 10.9}, "range_in_decades": 0.9, "H's_rate_over_D's": 2.6}}}, {"hop": "the proton moves to another O", "saddles_on_the_way": 3, "H_moves_Å": [1.4], "film's_change": {"furthest_move": "O by 1.77 Å", "move_over_0.5_Å": "6 O, 2 In and 1 Ga", "bonds_broken": "5 In–O, 2 Ga–O and 2 Zn–O", "bonds_made": "5 In–O, 1 Ga–O and 1 Zn–O"}, "saddle": {"its_unstable_mode_moves_most": "H", "hydrogen": [{"nearest_O_Å": 1.16, "next_O_Å": 1.37, "between_those_O_Å": 2.53, "nearest_O's_metals": "Ga at 1.94 Å (4 O), In at 2.23 Å (6 O), In at 2.25 Å (5 O)", "Bader_charge_e": 0.62}], "atoms_within_3.5_Å_of_the_moving_H_xyz": "H 0.00 0.00 0.00; O 0.18 -1.05 -0.46; O -0.16 1.31 0.37; Zn -0.70 1.80 -1.48; O -0.40 -1.19 2.26; Ga -0.76 -1.31 -2.14; O 2.40 0.82 -1.07; In 1.85 1.94 0.69; O -1.65 0.25 -2.29; In 2.26 -1.32 -1.22; In -0.73 -2.70 0.78; In 1.68 -1.32 2.30; O 1.66 0.81 2.62", "imaginary_wavenumber_cm⁻¹": 797}, "end": {"hydrogen_is": "a hydroxyl", "hydrogen": [{"nearest_O_Å": 0.982, "next_O_Å": 2.16, "between_those_O_Å": 3.13, "nearest_O's_metals": "Ga at 1.96 Å (4 O), In at 2.26 Å (6 O), In at 2.28 Å (5 O)", "Bader_charge_e": 0.61}]}, "end_over_the_start_eV": {"r²SCAN": 0.49, "DD-PBE0": 0.46, "HISS": 0.34, "HSE06, relaxed": 0.49}, "barrier_eV": {"r²SCAN": 0.73, "HSE06": 0.78, "DD-PBE0": 0.78, "HISS": 0.75, "HSE06, relaxed": 0.8}, "barrier's_range_across_methods": {"eV": 0.07, "percent_of_their_mean": 9}, "zero-point_change_eV": -0.11, "rates": {"100 °C": {"prefactor_THz": 400.0, "log10_of_the_rate_per_second": {"r²SCAN": 4.7, "HSE06": 4.1, "DD-PBE0": 4.1, "HISS": 4.4, "HSE06, relaxed": 3.8}, "range_in_decades": 0.9, "H's_rate_over_D's": 4.2}, "250 °C": {"prefactor_THz": 130.0, "log10_of_the_rate_per_second": {"r²SCAN": 7.1, "HSE06": 6.6, "DD-PBE0": 6.6, "HISS": 6.8, "HSE06, relaxed": 6.4}, "range_in_decades": 0.6, "H's_rate_over_D's": 2.8}, "400 °C": {"prefactor_THz": 71.0, "log10_of_the_rate_per_second": {"r²SCAN": 8.4, "HSE06": 8.0, "DD-PBE0": 8.0, "HISS": 8.2, "HSE06, relaxed": 7.9}, "range_in_decades": 0.5, "H's_rate_over_D's": 2.2}}}, {"hop": "the proton moves to another O", "saddles_on_the_way": 3, "H_moves_Å": [2.4], "film's_change": {"furthest_move": "O by 1.88 Å", "move_over_0.5_Å": "6 O, 3 In and 1 Ga", "bonds_broken": "4 In–O, 1 Ga–O and 2 Zn–O", "bonds_made": "5 In–O, 1 Ga–O and 1 Zn–O"}, "saddle": {"its_unstable_mode_moves_most": "H", "hydrogen": [{"nearest_O_Å": 1.003, "next_O_Å": 1.68, "between_those_O_Å": 2.58, "nearest_O's_metals": "Zn at 1.97 Å (4 O), In at 2.07 Å (5 O)", "Bader_charge_e": 0.62}], "atoms_within_3.5_Å_of_the_moving_H_xyz": "H 0.00 0.00 0.00; O -0.62 0.61 0.49; O 1.39 -0.16 -0.92; Zn -1.46 1.15 -1.21; In 0.88 1.64 1.47; O -0.61 -2.34 -0.37; In 1.43 -2.23 -1.02; O -2.33 -0.42 -1.95; O -0.21 1.72 -2.63; O 0.89 0.12 3.07; Ga -1.53 -2.08 -1.93; In 1.65 0.91 -2.62; In 0.90 -1.97 2.51; O -1.16 -1.90 2.58; O 2.29 -2.35 1.00", "imaginary_wavenumber_cm⁻¹": 159}, "end": {"hydrogen_is": "a hydroxyl", "hydrogen": [{"nearest_O_Å": 0.978, "next_O_Å": 2.06, "between_those_O_Å": 2.86, "nearest_O's_metals": "In at 2.24 Å (5 O), In at 2.27 Å (5 O), In at 2.59 Å (6 O)", "Bader_charge_e": 0.57}]}, "end_over_the_start_eV": {"r²SCAN": 0.68, "HSE06": 0.63, "DD-PBE0": 0.61, "HSE06, relaxed": 0.64}, "barrier_eV": {"r²SCAN": 1.21, "HSE06": 1.14, "DD-PBE0": 1.13, "HISS": 1.02, "HSE06, relaxed": 1.14}, "barrier's_range_across_methods": {"eV": 0.19, "percent_of_their_mean": 17}, "zero-point_change_eV": 0.02, "rates": {"100 °C": {"prefactor_THz": 10.0, "log10_of_the_rate_per_second": {"r²SCAN": -3.3, "HSE06": -2.4, "DD-PBE0": -2.2, "HISS": -0.7, "HSE06, relaxed": -2.3}, "range_in_decades": 2.6, "H's_rate_over_D's": 1.3}, "250 °C": {"prefactor_THz": 11.0, "log10_of_the_rate_per_second": {"r²SCAN": 1.4, "HSE06": 2.0, "DD-PBE0": 2.2, "HISS": 3.3, "HSE06, relaxed": 2.1}, "range_in_decades": 1.9, "H's_rate_over_D's": 1.3}, "400 °C": {"prefactor_THz": 11.0, "log10_of_the_rate_per_second": {"r²SCAN": 4.0, "HSE06": 4.5, "DD-PBE0": 4.6, "HISS": 5.4, "HSE06, relaxed": 4.6}, "range_in_decades": 1.4, "H's_rate_over_D's": 1.2}}}]}, {"charge": "−1", "start": {"hydrogen_is": "H on metal", "hydrogen": [{"nearest_O_Å": 2.366, "its_metals": "In at 1.74 Å (4 O)", "Bader_charge_e": -0.36}]}, "search": "22 relaxations at neighbouring places, 12 NEBs and 17 saddles", "ionising": "It can give electrons to the conduction band, as it becomes a hydroxyl. In r²SCAN the lowest such way found has its top 0.65 eV over the start. That is only an upper bound, and has no rate, since the band lies well over its true edge at this k-point. That way is lower than any hop that was found at this charge, so in r²SCAN it would probably ionise first.", "hops": [{"hop": "H moves among the metals", "saddles_on_the_way": 1, "H_moves_Å": [4.48], "film's_change": {"furthest_move": "O by 0.65 Å", "move_over_0.5_Å": "1 O", "bonds_broken": "1 Zn–O", "bonds_made": "2 In–O and 1 Zn–O"}, "saddle": {"its_unstable_mode_moves_most": "H", "hydrogen": [{"nearest_O_Å": 2.064, "its_metals": "In at 1.76 Å (4 O), In at 1.88 Å (5 O), In at 2.33 Å (5 O)", "Bader_charge_e": -0.41}], "atoms_within_3.5_Å_of_the_moving_H_xyz": "H 0.00 0.00 0.00; In 0.46 0.66 1.57; In 0.21 -1.74 -0.68; O -0.85 -0.34 -1.85; O -0.54 2.20 0.49; O 1.30 -1.40 1.32; In -1.82 1.20 -0.83; O -0.92 -0.36 2.83; O -3.05 0.39 0.71; O 2.12 -1.89 -1.53; O 2.33 1.15 -1.91; O -0.46 -3.39 0.56", "imaginary_wavenumber_cm⁻¹": 468}, "end": {"hydrogen_is": "H on metal", "hydrogen": [{"nearest_O_Å": 2.456, "its_metals": "In at 1.94 Å (5 O), In at 2.00 Å (5 O)", "Bader_charge_e": -0.46}]}, "end_over_the_start_eV": {"r²SCAN": -0.19, "HSE06": -0.25, "DD-PBE0": -0.26, "HISS": -0.35, "HSE06, relaxed": -0.2}, "barrier_eV": {"r²SCAN": 0.71, "HSE06": 0.62, "DD-PBE0": 0.61, "HSE06, relaxed": 0.66}, "barrier's_range_across_methods": {"eV": 0.16, "percent_of_their_mean": 25}, "zero-point_change_eV": 0.05, "rates": {"100 °C": {"log10_of_the_rate_per_second": {"r²SCAN": 2.2, "HSE06": 3.4, "DD-PBE0": 3.4, "HISS": 4.3, "HSE06, relaxed": 2.7}, "range_in_decades": 2.2, "H's_rate_over_D's": 1.1}, "250 °C": {"prefactor_THz": 0.68, "log10_of_the_rate_per_second": {"r²SCAN": 5.0, "HSE06": 5.9, "DD-PBE0": 5.9, "HISS": 6.6, "HSE06, relaxed": 5.4}, "range_in_decades": 1.5, "H's_rate_over_D's": 1.2}, "400 °C": {"prefactor_THz": 0.79, "log10_of_the_rate_per_second": {"r²SCAN": 6.6, "HSE06": 7.3, "DD-PBE0": 7.3, "HISS": 7.8, "HSE06, relaxed": 6.9}, "range_in_decades": 1.2, "H's_rate_over_D's": 1.2}}}, {"hop": "H moves among the metals", "saddles_on_the_way": 1, "H_moves_Å": [3.42], "film's_change": {"furthest_move": "Zn by 0.90 Å", "move_over_0.5_Å": "1 Zn and 3 O", "bonds_broken": "1 Zn–O", "bonds_made": "1 In–O"}, "saddle": {"its_unstable_mode_moves_most": "H", "hydrogen": [{"nearest_O_Å": 2.486, "its_metals": "In at 1.91 Å (5 O)", "Bader_charge_e": -0.46}], "atoms_within_3.5_Å_of_the_moving_H_xyz": "H 0.00 0.00 0.00; In -0.24 -1.80 0.56; O 2.14 1.07 -0.68; O -2.21 -1.12 0.31; Zn 0.91 1.43 -2.07; O 1.73 -2.06 -0.23; In -2.49 0.93 0.53; O -1.01 1.83 1.76; Ga 2.80 -0.60 -0.45; O 0.75 -1.36 2.50; In 0.00 0.54 2.93; Zn -2.38 -1.35 -1.59", "imaginary_wavenumber_cm⁻¹": 245}, "end": {"hydrogen_is": "H on metal", "hydrogen": [{"nearest_O_Å": 2.52, "its_metals": "Zn at 1.68 Å (3 O), Zn at 1.89 Å (4 O)", "Bader_charge_e": -0.46}]}, "end_over_the_start_eV": {"r²SCAN": 0.17, "HSE06": 0.08, "DD-PBE0": 0.07, "HISS": -0.06, "HSE06, relaxed": 0.13}, "barrier_eV": {"r²SCAN": 0.89, "HSE06": 0.86, "DD-PBE0": 0.86, "HISS": 0.83, "HSE06, relaxed": 0.91}, "barrier's_range_across_methods": {"eV": 0.09, "percent_of_their_mean": 10}, "zero-point_change_eV": -0.02, "rates": {"100 °C": {"prefactor_THz": 3.6, "log10_of_the_rate_per_second": {"r²SCAN": 0.5, "HSE06": 1.0, "DD-PBE0": 1.0, "HISS": 1.4, "HSE06, relaxed": 0.2}, "range_in_decades": 1.2, "H's_rate_over_D's": 1.6}, "250 °C": {"prefactor_THz": 3.0, "log10_of_the_rate_per_second": {"r²SCAN": 3.9, "HSE06": 4.2, "DD-PBE0": 4.2, "HISS": 4.5, "HSE06, relaxed": 3.7}, "range_in_decades": 0.8, "H's_rate_over_D's": 1.5}, "400 °C": {"prefactor_THz": 2.8, "log10_of_the_rate_per_second": {"r²SCAN": 5.8, "HSE06": 6.0, "DD-PBE0": 6.0, "HISS": 6.3, "HSE06, relaxed": 5.6}, "range_in_decades": 0.7, "H's_rate_over_D's": 1.4}}}]}], "note_on_the_runs": "A run of rough relaxations has up to four, with the time of all and the steps of the longest.", "run_times": ["rough r²SCAN relaxations of a search, in our DFT code, 10 runs (172 atoms): 228 to 627 s each on 8 vCPUs (AMD EPYC).", "rough r²SCAN bands, with their saddles and descents, in our DFT code, 38 runs (172 atoms): 158 to 3,439 s each on 8 vCPUs (AMD EPYC, Intel Xeon).", "a rough r²SCAN saddle and its descents, in our DFT code (172 atoms): 244 s on 4 vCPUs (AMD EPYC).", "r²SCAN saddle search and single point, in our DFT code, 6 runs (172 atoms): 278 to 357 s each on 8 vCPUs (AMD EPYC, Intel Xeon).", "single points in HSE06, DD-PBE0, HISS, with the search for lower states, in our DFT code, 5 runs (172 atoms): 41 to 62 s each on one H100.", "HSE06 saddle search and single point, in our DFT code, 3 runs (172 atoms): 32 to 45 s each on one H100.", "r²SCAN relaxation and single point, in our DFT code, 5 runs (172 atoms): 219 to 296 s each on 8 vCPUs (AMD EPYC, Intel Xeon).", "HSE06 relaxation and single point, in our DFT code, 2 runs (172 atoms): 23 to 35 s each on one H100.", "the whole cell's rough r²SCAN force constants, by finite differences, in our DFT code, 5 runs (172 atoms): 186 to 282 s each on one H100.", "single points in HSE06, DD-PBE0, HISS, with the search for lower states, in our DFT code, 5 runs (172 atoms): 38 to 50 s each on one H200.", "HSE06 relaxation and single point, in our DFT code, 3 runs (172 atoms): 22 to 38 s each on one H200.", "rough r²SCAN relaxations of a search, in our DFT code (172 atoms): 221 s on 4 vCPUs (AMD EPYC).", "HSE06 saddle search and single point, in our DFT code, 2 runs (172 atoms): 35 to 39 s each on one H200.", "the whole cell's rough r²SCAN force constants, by finite differences, in our DFT code, 3 runs (172 atoms): 176 to 214 s each on one H200.", "single points in r²SCAN, HSE06, DD-PBE0, HISS, with the search for lower states, in our DFT code, 2 runs (172 atoms): 45 to 59 s each on one H100."]}